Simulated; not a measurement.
{"formula": "Tl2Cu2Zr3S8", "space_group": "C2/m", "property": "band gap", "method": {"name": "HSE06, without phonons or spin–orbit coupling, but for the values that name the coupling", "program": "dft", "known_error": "In our tests on nine compounds of Cu with an early transition metal, HSE06 was usually too wide, by 0.3 eV on average, and in two such oxides of Ag it was within 0.25."}, "notes": ["HSE06's band edges were sought on its k-mesh, at points where the ground state's bands lie at or near their edges, and where its own levels pointed to a narrower gap. So a place that symmetry doesn't fix is usually taken from those bands, and is only rough.", "The change that spin–orbit coupling makes to the gap is from HSE06 made self-consistent with it.", "Coordinates of k are in the reciprocal axes of the conventional cell."], "structure": {"cell": {"a": 14.325, "b": 3.718, "c": 14.003, "beta": 114.42}, "sites": [["Tl", "4i", 0.1722, 0, 0.8005], ["Cu", "4i", 0.4557, 0, 0.8052], ["Zr", "2a", 0, 0, 0], ["Zr", "4i", 0.1566, 0, 0.3804], ["S", "4i", 0.1415, 0, 0.1905], ["S", "4i", 0.205, 0, 0.5793], ["S", "4i", 0.3981, 0, 0.0436], ["S", "4i", 0.4763, 0, 0.6521]], "relaxed_in": "r²SCAN", "starting_structure": "a calculated one from the Materials Project"}, "values": {"band_gap_eV": 1.65, "gap_type": "indirect", "valence_top_at": "zone-boundary point k = (1, 0, −0.5)", "conduction_bottom_at": "zone-boundary point k = (0, 0, 0.5)", "least_direct_gap_eV": 1.74, "least_direct_gap_at": "near k = (0.48, 0, −0.23)", "band_gap_with_spin_orbit_eV": 1.64, "least_direct_gap_with_spin_orbit_eV": 1.73}, "ground_state": {"method": "r²SCAN", "program": "dft", "energy_above_hull_meV_per_atom": 0, "band_gap_eV": 1.01, "band_gap_with_spin_orbit_eV": 1.0, "magnetic_order": "none"}, "run_times": {"this_property": ["HSE06 single point with band energies, 2 runs (15 atoms): 13 s (24 k-points, bands at 3 k-points) and 35 s (48 k-points, bands at 5 k-points) on 16 vCPUs.", "HSE06+SOC single point with band energies (15 atoms, 24 k-points, bands at 3 k-points): 95 s on 32 vCPUs (AMD EPYC).", "Together these used 63 vCPU-minutes."]}}